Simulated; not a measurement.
{"title": "A matched pair for the selective deposition of TiN: TiBr₄, with aniline as the inhibitor, on Ru(0001) and on SiO₂", "precursor": "TiBr₄ [titanium tetrabromide]", "inhibitor": "aniline", "co-reactant": "NH₃ [ammonia]", "series": ["Selective deposition: TiBr₄ [titanium tetrabromide], after aniline, on two surfaces. The first is each member in turn, and the second is amorphous SiO₂ with 4.1 OH per nm²", "Selective deposition: each precursor, after aniline, on two surfaces. The first is bare Ru(0001), and the second is amorphous SiO₂ with 4.1 OH per nm²"], "method": "Plane-wave PAW DFT, on periodic slabs. Learned potentials quenched any glass and proposed the poses and paths, and r²SCAN+rVV10 refined the lowest, so it gives the structures, bond lengths and charges. The other functionals' energies are single points on those structures, with hybrids only where the slab has a gap. A lower pose or path may exist, and only a few sorts of first reaction were searched. On a layer those were up to three sorts at what is left of the surface, and one attack on the inhibitor.", "known_errors": "Such calculations failed our test of whether they predict a measured selectivity. A kinetic rule, which we fixed beforehand, turned their energies into a call of growth on one surface, on the other, or with no selectivity. It was right for 22 of 50 published cases (44%), where always saying “no selectivity” is right for 25. Of the 25 selective cases it got 6 and had 3 backwards, and it called 9 of the other 25 selective. Where all the functionals agreed it was right for 19 of 38. On 24 further cases it got 11, as does that same guess. This tests the slabs, the energies and that rule together, and says nothing of any one energy's accuracy. The simpler comparisons of rates that are given here weren't tested themselves, and neither they nor the methods' agreement should be read as a forecast of whether or where a film grows. Each surface is one small, ideal patch, which is taken to stay as it is. A rate is that of the most reactive site that was found, however scarce, so a face with few such sites can seem as reactive as one with many. Steps, grain boundaries, dirt, later reactions, the precursor's decomposition in the gas and the growth of nuclei are left out, so a ratio of first steps' rates isn't a film's selectivity. This method's transition states missed our check against measurements: r²SCAN+rVV10 put 18 of 19, mostly of small molecules on silicon and metals, lower against the gas than experiments do, and was off by 0.38 eV on average (76% of their mean size, or 3.7 decades in a rate at 250 °C), and rev-vdW-DF2 by 0.30 eV (59%). A second check judged r²SCAN+rVV10's mean errors by pass marks that we fixed beforehand. Its measurements are mostly of small molecules, and its desorptions mostly of weakly bound ones, near 200 K. The 55 free-energy barriers to desorption from metals were 22% off, mostly too high, which passes, but is no better than guessing one value for all (rev-vdW-DF2 was 30% off, mostly too low, and misses). Without Au and Ag r²SCAN+rVV10's error is 32%, which would miss. The 31 on bare oxides and graphite were 18% off, which passes (rev-vdW-DF2 was 29% off, and misses). The 20 prefactors of desorption were 1.5 decades off, mostly too high, which only just passes, but is no better than guessing one value for all. The 16 free-energy barriers to a first reaction on metals were 26% off, mostly too low, which misses (rev-vdW-DF2 was 26% off, mostly too low, and misses). The 14 free-energy barriers to a layer's decomposition on metals were 51% off, mostly too high, which misses, and is no better than guessing one value for all (rev-vdW-DF2 was 50% off, and misses). The worst was four times too high, in a perfect layer that left its fragments no free site, and 3 more layers gave no value. The 10 chances that a precursor reacts at a collision were 4.2 decades off, too high in 8, which misses, and is no better than guessing one value for all (rev-vdW-DF2 was 4.0 decades off, too high in 8, and misses). About half of those references are our estimates from the dose that saturates a face, whereas the calculation is for its best site. The 12 chances that H₂ or CH₄ reacts at a collision with a metal were 1.6 decades off, too high in 12, which passes (rev-vdW-DF2 was 1.0 decades off, too high in 10, and passes). The 43 full layers' densities were 27% off, which misses. On metals the outcome was right for 42 of 43 molecules that react on heating, and 18 of 27 that leave whole, which misses. Another 5 of its slowest cases hadn't ended. No rate was checked for a precursor of Mo, Ru or Hf, on a native oxide, or for any precursor on a layer. The SiO₂ slab isn't in its lowest form. The values here count from the slab as it was prepared, unless they say otherwise.", "definitions": "Energies are electronic ones, in eV, with no zero-point term. A binding energy, a top and a reaction energy count from the surface and the molecule apart, and are negative where they lie lower. A reaction's top is its highest saddle, or what stands in for one, and its products may lie higher still. Its barrier is that top above the whole molecule's bound state, as it's given. No barrier was searched between that state and the gas or a path's start, so the desorption barrier is taken as the binding's size. A reaction's values are those of the site where its path was followed, and its product may lie lower at another. A table of the fastest reaction's rates takes each method's own fastest at each temperature. But on a layer each reaction's way in from the gas was followed too, and gives the top where it's the harder step. A layer's loss counts from the intact layer, with any co-reactant apart. It's that of one of the better-held molecules, so a weaker one may go sooner, and the last ones later. A method that has no value for it is given r²SCAN+rVV10's in the fates. Those and the uptakes are a freshly dosed layer's, before any co-reactant. A star marks what is bound to the surface, and ·H a molecule or ligand that has taken up a hydrogen.", "rates": {"about": "Rates are by transition-state theory, from each named method's energies on r²SCAN+rVV10's structures, with a value for each temperature. The spread is the range of the methods' logarithms. rev-vdW-DF2 and optB88-vdW are close kin, so their agreement shows little. Gases are ideal, with their translation, rigid rotation, symmetry number and spin. Calculated vibrations are r²SCAN+rVV10's harmonic ones, of the whole molecule and of the surface's light atoms that it engages. A small imaginary one counts as real, and any under 50 cm⁻¹ is raised to that. Vibrations from the clean face are r²SCAN+rVV10's harmonic ones for the same sort of state without the inhibitor, so they leave out any entropy that crowding takes. Estimated vibrations come from a rule of ours, which turns a gas's rigid motions into soft vibrations and is fitted to calculated ones, so their prefactors are only typical ones. On 919 calculated states, most of them outside that fit, it misses the free energy's thermal part by 12% on average (about 13-fold in a rate at 280 °C), and by far more with bulky ligands, so it's shifted to match a like calculated state where there is one. Every site is taken to cover 0.2 nm², to match the calculated one, to ignore its neighbours and to trap each molecule that strikes it while it's empty. Desorption follows from that by detailed balance. “At once” marks a constant over kT/h, about 10¹³ s⁻¹, where this theory fails and no spread is given. A reaction's rate is how fast an unreacted site is converted for good, if that were its only reaction. A product can fall back until its by-product leaves, or until a further step uses it up, which is assumed to take a second. Only the time that a site spends unreacted is counted, so a rate can exceed that step's. A reaction with no barrier, whose product lies below the bound molecule, is taken straight from the gas, with no wait as that molecule, so its rate is an upper limit. A layer's group that leaves as a molecule counts as lost only once it's in the gas. An H atom that splits off an arriving molecule on a metal is assumed not to return. The rate includes the wait for a molecule, so it can't exceed the collisions, and methods that all reach that limit may still differ on the barrier. Tunnelling, other conformers and a weakly bound molecule's free gliding are left out, so the spread isn't the whole error. These are single steps on an ideal face, and not rates of growth.", "celsius": [250, 400, 550], "pressures_Pa": {"precursor": 10, "inhibitor": 100, "co-reactant": 100}}, "surfaces": {"Ru(0001)": {"is": "bare Ru(0001)", "work_function_eV": {"r²SCAN+rVV10": 5.15}}, "SiO₂": {"is": "amorphous SiO₂ with 4.1 OH per nm²", "note": "This is one patch of 1.5 nm² of one glass, whose sites differ from each other and from other patches'. It has strained small rings, and hollows about 5 Å deep.", "its_form_here": "These are the values of another form of the surface, 0.02 eV below the prepared one in r²SCAN+rVV10, to which it relaxed once a molecule was taken off.", "slab's_band_edges_from_the_vacuum_eV": {"r²SCAN+rVV10": {"highest_filled": -7.92, "lowest_empty": -1.74}, "HSE06-D3(BJ)": {"highest_filled": -8.86, "lowest_empty": -1.55}}}}, "precursor_on_the_clean_surfaces": {"Ru(0001)": {"cell": "1.01 nm², 64 atoms before the gas, 3×3 k-points and 510 eV", "doubts": ["Some of these results are doubtful; see the notes after them."], "whole_molecule": {"held_by": "4 bonds between its Ti and the face's Ru and 8 bonds between its Br and the face's Ru", "shortest_distances_Å": {"its Ti to the face's Ru": 2.38, "its Br to the face's Ru": 2.62}, "its_most_stretched_bond": "Ti–Br, by 23%", "bader_charge_of_the_bound_molecule_e": -0.46, "binding_energy_eV": {"r²SCAN+rVV10": -4.45, "rev-vdW-DF2": -3.8, "optB88-vdW": -3.64, "spread": "0.81 eV (18%)"}, "vibrations": "calculated", "desorption": {"log10_prefactor_per_second_at_400_C": 16.9, "log10_rate_constant_per_second": {"r²SCAN+rVV10": [-24.7, -15.4, -9.5], "rev-vdW-DF2": [-18.4, -10.5, -5.6], "optB88-vdW": [-16.9, -9.3, -4.6], "spread": [7.8, 6.1, 4.9]}}}, "fastest_reaction_by_r²SCAN+rVV10_at_400_C": {"equation": "TiBr₄ → TiBr₃* + Br*", "doubts": ["Some of these results are doubtful; see the notes after them."], "sort": "scission of its Ti–Br bond", "lengths_at_its_top_Å": {"Ti–Br, parting": 3.11}, "bader_charge_of_the_gas's_atoms_at_its_end_e": -0.44, "reaction_energy_eV": {"r²SCAN+rVV10": -4.65, "rev-vdW-DF2": -4.02, "optB88-vdW": -3.86, "spread": "0.79 eV (17%)"}, "vibrations": "calculated", "log10_prefactor_per_second_at_400_C": 12.6, "notes_on_the_results": {"doubts": ["By r²SCAN+rVV10 at 400 °C its product mostly falls back, so its rate rests on the assumed further step, and would be higher if that is quicker, as when its parts move apart on the metal or one of them desorbs.", "One of its bonds parts where no saddle was located, so its saddle is that of another stage."]}}, "notes_on_the_results": {"doubts": ["The bound molecule has a bond far longer than in the gas (Ti–Br, by 23%), so it's only loosely called whole."]}}}, "inhibitor_on_the_clean_surfaces": {"Ru(0001)": {"cell": "1.01 nm², 64 atoms before the gas, 3×3 k-points and 510 eV", "whole_molecule": {"held_by": "3 bonds between its C and the face's Ru and 1 bond between its N and the face's Ru", "shortest_distances_Å": {"its C to the face's Ru": 2.15, "its N to the face's Ru": 2.21}, "its_most_stretched_bond": "C–C, by 4%", "bader_charge_of_the_bound_molecule_e": -0.29, "binding_energy_eV": {"r²SCAN+rVV10": -3.48, "rev-vdW-DF2": -3.03, "optB88-vdW": -2.75, "spread": "0.73 eV (21%)"}, "vibrations": "calculated", "desorption": {"log10_prefactor_per_second_at_400_C": 18.7, "log10_rate_constant_per_second": {"r²SCAN+rVV10": [-14.3, -6.9, -2.2], "rev-vdW-DF2": [-10.0, -3.5, 0.5], "optB88-vdW": [-7.2, -1.4, 2.2], "spread": [7.1, 5.5, 4.4]}}}, "fastest_reaction_by_r²SCAN+rVV10_at_400_C": {"equation": "aniline → NHPh* + H*, by N–H scission", "doubts": ["Some of these results are doubtful; see the notes after them."], "sort": "scission of its N–H bond", "lengths_at_its_top_Å": {"N–H, parting": 1.45}, "bader_charge_of_the_gas's_atoms_at_its_end_e": -1.01, "reaction_energy_eV": {"r²SCAN+rVV10": -3.47, "rev-vdW-DF2": -3.03, "optB88-vdW": -2.73, "spread": "0.74 eV (21%)"}, "vibrations": "calculated and estimated", "log10_prefactor_per_second_at_400_C": 13.4, "notes_on_the_results": {"doubts": ["By r²SCAN+rVV10 at 400 °C its H could return within a second, so its rate holds only if that H is carried off.", "Its reaction energy is that of a lower form of the product, to which no way was calculated."]}}, "other_reactions": [{"equation": "aniline → C₆H₆N* + H*, by C–H scission", "r²SCAN+rVV10": {"reaction_energy_eV": -3.14}}]}, "SiO₂": {"cell": "1.45 nm², 101 atoms before the gas, 1×1 k-points and 540 eV", "whole_molecule": {"shortest_distances_Å": {"its N to the face's H": 1.73}, "bader_charge_of_the_bound_molecule_e": 0.11, "binding_energy_eV": {"r²SCAN+rVV10": -1.13, "rev-vdW-DF2": -1.03, "optB88-vdW": -1.3, "HSE06-D3(BJ)": -1.16, "ωB97M-V": -1.17, "spread": "0.27 eV (24%)"}, "vibrations": "calculated", "desorption": {"log10_prefactor_per_second_at_400_C": 17.1, "log10_rate_constant_per_second": {"r²SCAN+rVV10": [7.5, 9.6, 11.0], "rev-vdW-DF2": [8.5, 10.4, 11.6], "optB88-vdW": [5.8, 8.4, 9.9], "HSE06-D3(BJ)": [7.2, 9.4, 10.8], "ωB97M-V": [7.1, 9.4, 10.8], "spread": [2.7, 2.0, 1.7]}}}, "fastest_reaction_by_r²SCAN+rVV10_at_400_C": {"equation": "OH* + aniline → NHPh* + H₂O", "doubts": ["Some of these results are doubtful; see the notes after them."], "sort": "condensation of its N–H with the face's O–H group", "lengths_at_its_top_Å": {"N–H, parting": 1.34, "O–H, parting": 1.34, "Si–N, forming": 1.85, "H–O, forming": 1.18}, "desorption_barrier_of_the_by_product_eV": {"r²SCAN+rVV10": 0.5, "rev-vdW-DF2": 0.38, "optB88-vdW": 0.46, "HSE06-D3(BJ)": 0.39, "ωB97M-V": 0.47, "spread": "0.12 eV (24%)"}, "vibrations": "calculated", "log10_prefactor_per_second_at_400_C": 11.8, "notes_on_the_results": {"doubts": ["An approximate top stands in for its transition state, so its rate is rough.", "Its top is a saddle that a separate search of ours found, and wasn't converged again here."]}}, "other_reactions": [{"equation": "aniline → NHPh* + H*, by N–H scission, opening one of the face's Si–O bonds", "r²SCAN+rVV10": {"reaction_energy_eV": -0.46}, "notes_on_the_results": {"doubts": ["At 400 °C its product mostly falls back."]}}]}}, "inhibitor_layers": {"Ru(0001)": {"form": "a layer of C₆H₆N from aniline, held by N–Ru and C–Ru bonds (aniline → C₆H₆N* + ½ H₂)", "molecules_in_the_cell": 3, "molecules_per_nm2": 1.9, "height_Å": 2.6, "bonds_to_the_face": {"N–Ru": {"for_each_molecule": 1.0, "mean_Å": 2.14}, "C–Ru": {"for_each_molecule": 4.7, "mean_Å": 2.28}}, "share_of_the_face_hidden_from_above": 0.74, "widest_opening_from_above_Å": 3.6, "widest_opening_with_one_missing_Å": 6.8, "energy_of_adding_the_first_eV": {"r²SCAN+rVV10": -2.85, "rev-vdW-DF2": -2.47, "optB88-vdW": -2.26, "spread": "0.59 eV (21%)"}, "loss_by_NH₃": {"equation": "C₆H₆N* + NH₃ → aniline + NH₂*", "doubts": ["Some of these results are doubtful; see the notes after them."], "note": "In r²SCAN+rVV10 its top is crossed far faster than this, and the rate is set by the escape of what leaves.", "reaction_energy_with_the_by_product_adsorbed_eV": {"rev-vdW-DF2": -0.61, "optB88-vdW": -0.59}, "reaction_energy_with_the_by_product_in_the_gas_eV": {"r²SCAN+rVV10": 2.1, "rev-vdW-DF2": 1.79, "optB88-vdW": 1.59, "spread": "0.51 eV (24%)"}, "vibrations": "calculated", "log10_rate_per_molecule_per_second": {"r²SCAN+rVV10": [-12.9, -8.2, -5.3], "rev-vdW-DF2": [-9.8, -5.9, -3.4], "optB88-vdW": [-7.9, -4.4, -2.2], "spread": [5.0, 3.8, 3.1]}, "notes_on_the_results": {"doubts": ["The layer is crowded, in that its weakest molecule gains 0.5 eV less than a lone one in r²SCAN+rVV10. Any one molecule's loss can relieve that, so a fast loss may only thin the layer."]}}}, "SiO₂": {"form": "a layer of C₆H₆N from aniline, held by N–Si bonds, in place of some of the face's OH (aniline + OH* → C₆H₆N* + H₂O)", "molecules_in_the_cell": 5, "molecules_per_nm2": 3.4, "height_Å": 3.9, "bonds_to_the_face": {"N–Si": {"mean_Å": 1.7}}, "hydrogen_bonds": {"the face's O–H to its N": {"for_each_molecule": 0.2, "mean_Å": 1.78}, "its N–H to the face's O": {"for_each_molecule": 0.2, "mean_Å": 2.17}}, "share_of_the_face_hidden_from_above": 0.81, "widest_opening_from_above_Å": 3.2, "widest_opening_with_one_missing_Å": 4.3, "energy_of_adding_the_first_eV": {"r²SCAN+rVV10": 0.11, "rev-vdW-DF2": 0.12, "optB88-vdW": -0.07, "HSE06-D3(BJ)": -0.05, "ωB97M-V": 0.0, "spread": "0.19 eV (173%)"}, "notes_on_the_results": {"doubts": ["By r²SCAN+rVV10 this form wouldn't be taken up in 100 s at 100 Pa and then stay for a second, between 100 and 300 °C, so the layer may not form.", "At 200 °C, with the inhibitor at 100 Pa and what it gives off at 0.1 Pa, this layer's free energy is about 0.4 eV a cell above that of a layer of 1 molecule, by r²SCAN+rVV10 and a lone molecule's thermal terms. So it would fill only with more of the inhibitor, or less of that gas."]}}}, "precursor_on_a_full_layer": {"Ru(0001)": {"cell": "1.57 nm², with 139 atoms in the slab and its layer, 2×2 k-points and a cutoff of 510 eV", "not_searched": ["No further reaction was searched, since in the learned potential the precursor reacts freely with the face itself."], "whole_molecule": {"held_by": "bonding of its Ti to an inhibitor's N, bonding of its Br to the face's Ru and hydrogen bonding of its Br to an inhibitor's H", "shortest_distances_Å": {"its Br to an inhibitor's H": 2.54, "its Br to the face's Ru": 2.6, "its Ti to an inhibitor's N": 2.15}, "height_of_its_Ti_above_the_undisturbed_layer's_highest_heavy_atom_Å": 1.9, "bader_charge_of_the_bound_molecule_e": -0.28, "binding_energy_eV": {"r²SCAN+rVV10": -1.58, "rev-vdW-DF2": -1.29, "optB88-vdW": -1.42, "spread": "0.29 eV (18%)"}, "vibrations": "estimated", "desorption": {"log10_prefactor_per_second_at_400_C": 17.5, "log10_rate_constant_per_second": {"r²SCAN+rVV10": [3.0, 6.3, 8.3], "rev-vdW-DF2": [5.9, 8.5, 10.1], "optB88-vdW": [4.5, 7.4, 9.3], "spread": [2.9, 2.2, 1.8]}}}, "other_reactions": [{"equation": "TiBr₄ → its products* (Ti–Br parted)", "doubts": ["Some of these results are doubtful; see the notes after them."], "r²SCAN+rVV10": {"reaction_energy_eV": -2.93}, "notes_on_the_results": {"doubts": ["No barrier was found.", "That nothing hinders its way from the gas is the learned potential's finding alone."]}}]}, "SiO₂": "It wasn't calculated, since this layer isn't shown to stay at any of these temperatures, by any of the methods."}, "precursor_on_a_layer_with_one_molecule_missing": {"Ru(0001)": {"cell": "1.57 nm², with 126 atoms in the slab and its layer, 2×2 k-points and a cutoff of 510 eV", "not_searched": ["No further reaction was searched, since in the learned potential the precursor reacts freely with the face itself."], "whole_molecule": {"held_by": "bonding of its Ti to an inhibitor's N, bonding of its Br to the face's Ru and hydrogen bonding of its Br to an inhibitor's H", "shortest_distances_Å": {"its Br to an inhibitor's H": 2.57, "its Br to the face's Ru": 2.57, "its Ti to an inhibitor's N": 2.17}, "height_of_its_Ti_above_the_undisturbed_layer's_highest_heavy_atom_Å": 1.9, "bader_charge_of_the_bound_molecule_e": -0.14, "binding_energy_eV": {"r²SCAN+rVV10": -1.4, "rev-vdW-DF2": -1.14, "optB88-vdW": -1.26, "spread": "0.26 eV (19%)"}, "vibrations": "estimated", "desorption": {"log10_prefactor_per_second_at_400_C": 17.5, "log10_rate_constant_per_second": {"r²SCAN+rVV10": [4.8, 7.6, 9.4], "rev-vdW-DF2": [7.3, 9.6, 11.0], "optB88-vdW": [6.2, 8.7, 10.3], "spread": [2.5, 2.0, 1.6]}}}, "fastest_reaction_by_r²SCAN+rVV10_at_400_C": {"doubts": ["Some of these results are doubtful; see the notes after them."], "sort": "scission of its Ti–Br bond", "lengths_at_its_top_Å": {"Ti–Br, parting": 3.35}, "reaction_energy_eV": {"r²SCAN+rVV10": -4.66, "rev-vdW-DF2": -4.01, "optB88-vdW": -3.92, "spread": "0.74 eV (16%)"}, "vibrations": "from the clean face and estimated", "notes_on_the_results": {"doubts": ["A constrained structure stands in for its transition state, so its rate is rough.", "Its top is a structure with its bonds held at the far end of the learned potential's path, which was still rising there.", "Other bonds changed too, or an inhibitor was pushed up, and the energies include that."]}}, "other_reactions": [{"equation": "TiBr₄ → its products* (Ti–Br parted)", "doubts": ["Some of these results are doubtful; see the notes after them."], "r²SCAN+rVV10": {"reaction_energy_eV": -4.5}, "notes_on_the_results": {"doubts": ["No barrier was found.", "That nothing hinders its way from the gas is the learned potential's finding alone."]}}], "notes_on_the_results": {"doubts": ["The precursor binds less strongly here than on the full layer. That layer's pose was tried here too, less the missing molecule, and did worse than there."]}}, "SiO₂": "It wasn't calculated, since this layer isn't shown to stay at any of these temperatures, by any of the methods."}, "comparison": {"about": "These are calculated steps on ideal slabs, and no forecast of whether or where a film grows, even where the methods agree. A rule that we built on such steps called 22 of 50 published cases of selective deposition rightly (44%), where always saying “no selectivity” gets 25. What follows comes from the same states as the rates above. The precursor's uptake is how often an empty site gains it for at least a second. Where the bound molecule stays that long, every collision is assumed to count, less any that a calculated saddle before that state turns back. Otherwise it's the collisions times the chance of its likeliest reaction that leaves its central atom there. It has a range where a product can fall back or carry that atom off, or where the whole molecule, if it ignored its neighbours, would fill most sites but leaves within a second, as the further step that uses that state up takes a second or no time. Where r²SCAN+rVV10 has a by-product leave within that second, its calculated exit is the further step, and gives no range. By our own criterion the inhibitor stays where a lone molecule takes the layer's form within 100 s at 100 Pa, and then can't return to the gas within a second. A form that loses an H to a metal, or an acidic one to a bare metallic nitride's N or a metal's adsorbed O (whose hop to the metal is assumed), stays instead unless it's over 0.2 eV uphill in free energy, with that H adsorbed or gone as H₂ at 0.1 Pa, and always where we lack the H's energy. The layer is then taken to be complete, unless heat removes one of its molecules, or takes one over the top of a scission on a metal (other than a β hydrogen's), within a second, which may only thin it, and the precursor then has no rate. Nor has it where a form that wouldn't last crosses such a top, or loses one of two fragments other than H, sooner than it returns to the gas. Otherwise, where no form stays the surface is taken to be clean, though a few molecules may still break there, and where only another form does, whose layer wasn't calculated, the precursor has no rate. A layer is full by our own cut-off on what a further molecule gains, and a missing molecule's site is as it was before the inhibitor came. Further bonds, cross-links and reactions of a molecule's leftover ligands are left out, and only a few sorts of loss were searched. A form that has given off a by-product is assumed not to return, though on a hydroxylated oxide it might, by taking a neighbouring OH's proton.", "the_inhibitor's_fate": {"Ru(0001)": {"note": "These leave out its decomposition, which has no calculated rate.", "r²SCAN+rVV10": ["stays unless it decomposes", "stays unless it decomposes", "stays unless it decomposes"], "rev-vdW-DF2": ["stays unless it decomposes", "stays unless it decomposes", "stays unless it decomposes"], "optB88-vdW": ["stays unless it decomposes", "stays unless it decomposes", "stays unless it decomposes"]}, "SiO₂": {"r²SCAN+rVV10": ["reacts too slowly to stay", "reacts too slowly to stay", "reacts too slowly to stay"], "rev-vdW-DF2": ["reacts too slowly to stay", "reacts too slowly to stay", "reacts too slowly to stay"], "optB88-vdW": ["reacts too slowly to stay", "reacts too slowly to stay", "reacts too slowly to stay"], "HSE06-D3(BJ)": ["reacts too slowly to stay", "reacts too slowly to stay", "reacts too slowly to stay"], "ωB97M-V": ["reacts too slowly to stay", "reacts too slowly to stay", "reacts too slowly to stay"]}}, "log10_of_the_precursor's_uptake_on_Ru(0001)_over_that_on_SiO₂": {"without the inhibitor": {"r²SCAN+rVV10": [2.7, 3.2, 3.4], "rev-vdW-DF2": [4.0, 4.2, 4.2], "optB88-vdW": [2.7, 3.1, 3.4], "spread": [1.3, 1.1, 0.8]}}, "at_400_C": {"the inhibitor": "By r²SCAN+rVV10, on Ru(0001) the inhibitor stays unless it decomposes, and on SiO₂ it reacts too slowly to stay. On Ru(0001) no rate is given for the layer's loss by heat. On SiO₂ the inhibitor would react in about 10^3.9 s, so a longer dose or a slightly lower barrier would leave some of it. On SiO₂ the inhibitor's own barrier is rough, as its top is no saddle.", "without the inhibitor": "By r²SCAN+rVV10, on Ru(0001) the precursor binds by 4.5 eV and stays, and is assumed to be taken up at every collision, which is an upper limit, as any barrier on its way in is left out. On Ru(0001) its bound state already has a bond far longer than in the gas, and so is partly reacted. On SiO₂ the precursor is taken up by reacting (O–H* + TiBr₄ → O–TiBr₃* + HBr), at about 10^1 s⁻¹. On SiO₂ part of that reaction's way has no calculated top, so the rate may be too high. On SiO₂ that reaction may have an easier way than the one that is given, so the rate may be too low. Its calculated uptake is at least tenfold faster on Ru(0001) by all 3 methods. It's over 1 s⁻¹ on both by r²SCAN+rVV10 and optB88-vdW."}}}